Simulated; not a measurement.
{"formula": "CaPt4Zn8", "space_group": "I4/mmm", "property": "electric field gradients and quadrupole couplings", "method": {"name": "r²SCAN", "program": "dft", "known_error": "These runs use's own PAW data, which differ from the ground state's."}, "notes": ["The gradients are for atoms at rest. Vzz is the tensor's principal value of largest size. A coupling is the size of eQVzz/h, for the isotope's tabulated quadrupole moment Q (Stone, IAEA, INDC(NDS)-0833, 2021). A site's number counts its element's sites in the structure's order.", "Spin–orbit coupling is left out, which can move the gradients at and beside Pt. In our tests it moved some heavy elements' by next to nothing, and Bi's in Bi₂Se₃ by over half.", "We haven't compared a gradient at Pt with measurement, so the known error doesn't cover it."], "caution": "Some of these results are doubtful; see the notes after them.", "structure": {"cell": {"a": 8.692, "c": 5.477}, "sites": [["Ca", "2a", 0, 0, 0], ["Pt", "8f", 0.25, 0.25, 0.25], ["Zn", "8i", 0.3436, 0, 0], ["Zn", "8j", 0.2769, 0.5, 0]], "relaxed_in": "r²SCAN", "starting_structure": "a calculated one from the Alexandria database"}, "values": {"sites": {"Ca": {"Vzz_1e21_V_per_m2": 1.59, "asymmetry": 0.0, "isotope": "43Ca", "quadrupole_coupling_size_MHz": 1.57, "highest_NQR_line_MHz": 0.336}, "Pt": {"Vzz_1e21_V_per_m2": -19.3, "asymmetry": 0.08, "Vzz_axis": "towards a neighbouring Pt"}, "Zn1": {"Vzz_1e21_V_per_m2": -6.58, "asymmetry": 0.5, "isotope": "67Zn", "quadrupole_coupling_size_MHz": 19.4, "highest_NQR_line_MHz": 5.58}, "Zn2": {"Vzz_1e21_V_per_m2": -7.76, "asymmetry": 0.83, "isotope": "67Zn", "quadrupole_coupling_size_MHz": 22.9, "highest_NQR_line_MHz": 6.22}}}, "ground_state": {"method": "r²SCAN", "program": "dft", "energy_above_hull_meV_per_atom": 37, "magnetic_order": "none"}, "notes_on_the_results": {"notes": ["Among the atoms of Pt, Vzz lies along 4 different directions.", "By Löwdin's projections in the DFT code, Pt's d orbitals hold 9.31 electrons, and dxy + dx²−y² − (dxz + dyz)/2 − dz² is +0.11, with z along the axis of Vzz. These counts move charge from anions to cations, so they compare only between sites with like neighbours, and to about 0.03 electron. A positive imbalance makes Vzz more positive, but uneven p orbitals, which aren't counted, often outweigh it.", "The gradient at Pt is what is left of large parts that cancel.", "At Ca, Zn1 and Zn2, a coarser mesh of k-points may change the gradient by up to a quarter, or by 0.04 × 10²¹ V/m² where it is small.", "Where the asymmetry is near 1, Vzz's sign and axis say little."]}, "run_times": {"this_property": ["r²SCAN single point with electric field gradients (13 atoms, 1,215 k-points): 94 s on 4 vCPUs (Intel Xeon).", "r²SCAN single point with electric field gradients on a coarser k-mesh as a check (13 atoms, 500 k-points): 52 s on 4 vCPUs (Intel Xeon).", "r²SCAN single point (13 atoms, 500 k-points): 41 s on 4 vCPUs (AMD EPYC).", "Together these used 12 vCPU-minutes."]}}